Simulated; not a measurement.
{"property": "core-level binding energies and their shifts (XPS)", "surface": "bare Si(100), with buckled dimers (p(2×2))", "species": "SiF4 (silicon tetrafluoride), after a reaction on the surface. It is split into F3Si (bonded to the surface's Si) and F (bonded to the surface's Si). Within the adsorbate 1 Si–F bond opened.", "structure_from": "r²SCAN+rVV10 in our DFT code relaxed it, after a search with a learned potential. That search was for the whole adsorbate and met this product on the way, so other products may lie lower, and the barrier to it wasn't calculated. In that functional it lies at -1.81 eV from the clean slab and the free adsorbate.", "series": ["Core levels of the products of the adsorption of the compounds SiX4 on bare Si(100), with buckled dimers (p(2×2)), changing the ligands", "Core levels of the products of the adsorption of the compounds MF4 on bare Si(100), with buckled dimers (p(2×2)), changing the central atom M", "Core levels of the products of the adsorption of SiF4 on the bare (100) faces of group IV, changing the crystal", "Core levels of the products of the adsorption of SiF4 on Si(100), changing how the surface is ended"], "slab": "The slab was cut from the bulk crystal, with 7 atomic layers and an H-capped back. The lowest 2 layers and their H are held. Here its cell has 57 Si, 16 H and 4 F in all, on 1.18 nm², which makes 0.85 of the added species per nm². The p(2×2) buckling stands in for the real face's closely related c(4×2).", "definition": "A binding energy is the energy that takes one electron out of that atom's core shell, with the other electrons relaxed and the nuclei held, as in the main line of an X-ray photoelectron spectrum (XPS). It counts from the clean face's vacuum level, with the substrate's own lines held where they are on the clean face, as spectra are aligned in practice. A measured spectrum counts from the sample's Fermi level, and so lies several eV lower, so it's the distances between the lines here, the substrate's included, that compare with one. A shift is this line less the other, so that a positive one is a higher binding energy. Its initial-state part is the change in the depth of the shell's Kohn–Sham level without a hole, and its final-state part is the rest, which is negative where the hole is better screened. Satellites, multiplets and vibrations are left out.", "method": "Plane-wave PAW DFT in VASP 6.6.1, in r²SCAN, HSE06 and PBEsol, all on that one structure, with a cutoff of 450 eV, real-space projectors, Gaussian smearing of 0.05 eV, a shifted 2×2 mesh, and the Coulomb kernel cut off across the vacuum. The PAW files are Si_GW, H and F. Each energy is the difference of two self-consistent total energies, with and without the hole (ΔSCF). The hole is spherical and has no spin, and the rest of the core is frozen. The runs have no spin. The electron leaves the slab. Our own classical correction turns the thin slab, with a hole in every cell, into a thick solid with one hole. It treats the hole as a charge in a layered dielectric (after Komsa and Pasquarello, Phys. Rev. Lett. 110, 095505, 2013), whose permittivity is the slab's own answer to a field in r²SCAN. With a hole the bands' fillings are held, with few or no empty bands, so VASP's warnings of too few bands and of their order are expected. The energy is minimised until a step gains under 3 meV, or for at most 16 steps (twice, if those still gain over 30), in PBEsol from the ground state's orbitals, and then in each other functional from the last one's. That aims at the state which grows out of the ground state, though where the hole pulls an empty level down, electrons can drift into it. HSE06 took one point of that mesh, plus r²SCAN's change from there to the whole mesh. Charges are Bader's, from critic2, and count the hole's own. They're only a rough guide to a shift, since a hole makes its atom's basin swell, and the border between two atoms of one element moves easily. So a species' gain of Bader electrons overstates what the hole draws from the slab, most of all where its atom is bonded to the surface. A bond here is a distance within about 0.4 Å of the sum of two covalent radii.", "scale": "The calculation gives only differences, so each functional is made to match one measured line of each element, which no shift depends on: Si 2p3/2 at 107.1 eV in SiH4 gas (our estimate from the 107.3 eV that Ozaki et al., 2016 give for Si 2p, which we take for the doublet's centre); F 1s at 694.31 eV in HF gas (as given by Beach, 1985).", "known_errors": "Our lab check was on bare and ended faces of Si, Ge, diamond and SiC, small organic molecules on Si and Ge, and bare III–V faces. r²SCAN missed 31 measured shifts between two lines of one element in one sample by 0.12 eV on average, or 25% of their mean size (HSE06 by 0.12 eV and PBEsol by 0.14 eV), and by 0.6 at most, and had the right sign in 24 of the 25 of 0.2 eV or more. It missed 6 distances between lines of unlike elements by 0.17 eV on average, or 0.06% (HSE06 by 0.16 eV and PBEsol by 0.24 eV), and by 0.3 at most. In a change of those from one species or surface to another it missed by 0.23 eV, or 25% of the changes' mean size. That met our own marks. It had no case like this one, with such a species on this sort of substrate, so these values' errors may be larger. On the molecules by which we chose the PAW files, r²SCAN's shifts differed on average from those of all-electron PySCF, whose whole core relaxes, by 0.18 eV for Si (7%; 6 molecules; 0.11 eV in the final-state part alone) and 0.03 eV for F (3%; 8 molecules; 0.01 eV in the final-state part alone). In tests on a few insulators and semiconductors, a line moved by 0.03 eV on average and 0.16 at most with the holes twice as far apart, at the same coverage (21 holes, in PBEsol); by 0.03 eV on average and 0.10 at most with a thicker slab (9 holes, in PBEsol); by 0.01 eV on average and 0.08 at most with a finer k-mesh (15 holes, in PBEsol); by 0.03 eV on average and 0.13 at most with a cutoff of 600 eV and exact projectors (9 holes, in r²SCAN). No shift of a surface species from a free molecule was checked against measurements, and such a one also has the error of the face's vacuum level. The lines are for this coverage, and include the field of the species in the other cells. In three PBEsol tests outside metals, a quarter of the coverage moved a line by 0.14 to 0.37 eV, or 14 to 27% of the species' change to the vacuum level. A line also depends on its structure: bonds 0.02 Å shorter moved one molecule's Hf 4f by 0.22 eV.", "substrate": {"about": "Its own lines are of a hole on one atom near the clean slab's middle, which is only 4 Å under its outermost atoms, moved by their initial-state shifts to the mean of that element's atoms there.", "binding_energy_eV": {"Si 2p3/2": {"r²SCAN": 104.24, "HSE06": 104.29, "PBEsol": 104.34}}, "standard_deviation_of_those_atoms'_levels_in_r²SCAN_eV": {"Si": 0.17}, "electronic_permittivity_in_the_slab's_middle_in_r²SCAN": 12.3, "change_of_the_vacuum_level_from_the_clean_face's_in_r²SCAN_eV": 0.43}, "lines": [{"line": "Si 2p3/2", "atom": "Si1", "which_is": "Si in F3Si, bonded to 3 F, and to Si of the surface", "atoms_like_it_with_itself": 1, "bond_lengths_ang": {"F": [1.58, 1.58, 1.59], "surface Si": [2.31]}, "height_over_the_clean_face's_outermost_heavy_atom_ang": 1.7, "binding_energy_eV": {"r²SCAN": 107.93, "HSE06": 108.0, "PBEsol": 107.67}, "shifts": [{"from": "the substrate's own line", "eV": {"r²SCAN": 3.69, "HSE06": 3.71, "PBEsol": 3.33}, "initial-state_part_in_r²SCAN_eV": 1.86, "final-state_part_in_r²SCAN_eV": 1.83}, {"from": "free SiF4's Si bonded to 4 F", "eV": {"r²SCAN": -3.94, "HSE06": -3.97, "PBEsol": -3.93}, "initial-state_part_in_r²SCAN_eV": -0.93, "final-state_part_in_r²SCAN_eV": -3.01}], "in_r²SCAN": {"bader_charge_without_and_with_the_hole_e": [2.11, 2.17], "species'_gain_of_bader_electrons_with_the_hole": 0.57, "correction_for_the_hole's_images_already_included_eV": 2.69}}, {"line": "F 1s", "atom": "F2", "which_is": "F, bonded to Si of the surface", "atoms_like_it_with_itself": 1, "bond_lengths_ang": {"surface Si": [1.61]}, "height_over_the_clean_face's_outermost_heavy_atom_ang": 1.2, "binding_energy_eV": {"r²SCAN": 690.51, "HSE06": 690.39, "PBEsol": 690.43}, "shifts": [{"from": "free SiF4's F bonded to Si", "eV": {"r²SCAN": -4.06, "HSE06": -4.17, "PBEsol": -4.1}, "initial-state_part_in_r²SCAN_eV": -1.01, "final-state_part_in_r²SCAN_eV": -3.05}], "in_r²SCAN": {"bader_charge_without_and_with_the_hole_e": [-0.86, -0.06], "species'_gain_of_bader_electrons_with_the_hole": -0.08, "correction_for_the_hole's_images_already_included_eV": 2.53}}, {"line": "F 1s", "atom": "F3", "which_is": "F in F3Si, bonded to Si", "atoms_like_it_with_itself": 3, "bond_lengths_ang": {"Si": [1.58]}, "height_over_the_clean_face's_outermost_heavy_atom_ang": 2.6, "binding_energy_eV": {"r²SCAN": 691.78, "HSE06": 691.7, "PBEsol": 691.64}, "shifts": [{"from": "free SiF4's F bonded to Si", "eV": {"r²SCAN": -2.79, "HSE06": -2.85, "PBEsol": -2.89}, "initial-state_part_in_r²SCAN_eV": -0.6, "final-state_part_in_r²SCAN_eV": -2.19}], "in_r²SCAN": {"bader_charge_without_and_with_the_hole_e": [-0.83, -0.01], "species'_gain_of_bader_electrons_with_the_hole": 0.38, "range_of_the_like_atoms'_initial-state_shifts_from_this_one_eV": [0.0, 0.12], "correction_for_the_hole's_images_already_included_eV": 2.91}}, {"line": "Si 2p3/2", "atom": "Si4", "which_is": "surface Si bonded to 3 Si, and to F of the species", "atoms_like_it_with_itself": 1, "bond_lengths_ang": {"Si": [2.36, 2.36, 2.42], "species F": [1.61]}, "height_over_the_clean_face's_outermost_heavy_atom_ang": -0.3, "binding_energy_eV": {"r²SCAN": 105.41, "HSE06": 105.47, "PBEsol": 105.4}, "shifts": [{"from": "the substrate's own line", "eV": {"r²SCAN": 1.17, "HSE06": 1.18, "PBEsol": 1.06}, "initial-state_part_in_r²SCAN_eV": 0.75, "final-state_part_in_r²SCAN_eV": 0.42}], "in_r²SCAN": {"bader_charge_without_and_with_the_hole_e": [0.75, -0.2], "correction_for_the_hole's_images_already_included_eV": 2.3}}, {"line": "Si 2p3/2", "atom": "Si5", "which_is": "surface Si bonded to 3 Si, and to Si of the species", "atoms_like_it_with_itself": 1, "bond_lengths_ang": {"Si": [2.35, 2.35, 2.42], "species Si": [2.31]}, "height_over_the_clean_face's_outermost_heavy_atom_ang": -0.3, "binding_energy_eV": {"r²SCAN": 104.51, "HSE06": 104.61, "PBEsol": 104.59}, "shifts": [{"from": "the substrate's own line", "eV": {"r²SCAN": 0.27, "HSE06": 0.31, "PBEsol": 0.25}, "initial-state_part_in_r²SCAN_eV": 0.09, "final-state_part_in_r²SCAN_eV": 0.18}], "in_r²SCAN": {"bader_charge_without_and_with_the_hole_e": [0.34, -1.51], "correction_for_the_hole's_images_already_included_eV": 2.34}}], "agreement_of_the_functionals": {"shifts_whose_sign_they_agree_on": 6, "shifts_whose_sign_they_disagree_on": 0, "their_mean_span": "0.14 eV, or 5% of the shifts' mean size"}, "clean_face's_top_atoms'_binding_energies_in_r²SCAN_eV": ["Si bonded to 3 Si, 0.0 Å deep: 103.74", "Si bonded to 4 Si, 1.5 Å deep: 104.27", "Si bonded to 3 Si, 0.7 Å deep: 104.46"], "structure": {"about": "In Å, with z along the outward normal. The atoms with lines are numbered, and the rest of the species and the slab's nearest atoms follow.", "cell_ang": [[10.872, 0.0, 0.0], [0.0, 10.872, 0.0], [0.0, 0.0, 22.0]], "atoms": ["Si1 0.00 0.00 0.00", "F2 2.91 -2.90 -0.48", "F3 1.10 0.69 0.89", "Si4 2.53 -2.52 -2.00", "Si5 0.82 -0.81 -2.00", "F -0.71 -1.10 0.88", "F -1.09 1.11 -0.31", "Si -1.00 -1.69 -3.23", "Si 1.69 1.00 -3.23", "Si 4.31 -1.50 -3.16", "Si 1.51 -4.31 -3.16", "Si 0.31 -3.01 -4.70", "Si 3.01 -0.31 -4.70", "Si -3.14 3.14 -2.40"]}, "run_times": ["the ground state of a slab in VASP, in PBEsol and then r²SCAN, with its answer to a field (77 atoms): 317 s on 16 vCPUs (AMD EPYC).", "the ground state of a slab in VASP, in PBEsol and then r²SCAN and then HSE06 (77 atoms): 613 s on 16 vCPUs (AMD EPYC).", "a core hole of a slab in VASP, in PBEsol and then r²SCAN, 5 runs (77 atoms): 174 to 285 s each on 16 vCPUs (AMD EPYC).", "a core hole of a slab in VASP, in PBEsol and then r²SCAN and then HSE06, 5 runs (77 atoms): 217 to 382 s each on 16 vCPUs (AMD EPYC, Intel Xeon)."]}